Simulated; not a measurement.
{"formula": "SrRhPdSn2", "space_group": "I-4m2", "property": "Mössbauer parameters", "of": {"nucleus": "119Sn"}, "method": {"name": "r²SCAN", "program": "dft", "known_error": "In our tests its isomer shifts missed 27 measured ones by 0.12 mm/s on average, and its splittings were typically a quarter off, and too large for tin(II)."}, "notes": ["The parameters are for atoms at rest. Velocities are for the γ ray of 23.87 keV. The splitting has the sign of eQVzz, for the excited level's tabulated quadrupole moment Q of −132 mb (Stone, IAEA, INDC(NDS)-0833, 2021).", "The isomer shift is against CaSnO₃ or SnO₂, from the density at the nucleus by a straight line that is fitted to the measured shifts of 27 sites. How well it ranks similar crystals hasn't been tested.", "Spin–orbit coupling is left out, which can move the gradients at and beside Sn. In our tests it moved some heavy elements' by next to nothing, and Bi's in Bi₂Se₃ by over half."], "caution": "The crystal's structure or ground state is in some doubt; see the notes after the results.", "values": {"sites": {"Sn": {"isomer_shift_mm_per_s": 1.82, "quadrupole_splitting_mm_per_s": -0.89, "Vzz_1e21_V_per_m2": 9.74, "asymmetry": 0.78, "Vzz_axis": "along c"}}}, "structure": {"cell": {"a": 4.591, "c": 11.095}, "sites": [["Sr", "2a", 0, 0, 0], ["Rh", "2c", 0, 0.5, 0.25], ["Pd", "2d", 0, 0.5, 0.75], ["Sn", "4e", 0, 0, 0.365]], "relaxed_in": "r²SCAN", "starting_structure": "a calculated one from the Alexandria database"}, "ground_state": {"method": "r²SCAN", "program": "dft", "energy_above_hull_meV_per_atom": 48, "magnetic_order": "none"}, "notes_on_the_results": {"notes": ["By Löwdin's projections, Sn's valence shell holds 1.35 s and 2.79 p electrons, of which the p orbital along the axis of Vzz holds 0.85 electrons, and the two across it 0.97 each on average. These counts move charge from anions to cations, so they compare only between sites with like neighbours, and to about 0.03 electron. In our tests an imbalance of under 0.2 electron followed the gradient poorly. In a few test crystals an s electron was worth about +3.6 mm/s of shift, and a p electron −0.4.", "The remaining notes are on the crystal's structure and ground state.", "Another structure of this formula, one from OQMD in space group P4/nmm, lies 45 meV per atom below the crystal."]}, "run_times": {"this_property": ["r²SCAN single point with electric field gradients (5 atoms, 3,888 k-points): 16 s on 16 vCPUs (Intel Xeon).", "r²SCAN single point with electric field gradients (5 atoms, 1,600 k-points): 39 s on 4 vCPUs (Intel Xeon).", "r²SCAN single point (5 atoms, 864 k-points): 39 s on 4 vCPUs (Intel Xeon).", "Together these used 9.5 vCPU-minutes."]}}